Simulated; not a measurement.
{"formula": "MnPtSnO6", "space_group": "P4_2nm", "property": "band gap", "method": {"name": "HSE06, without phonons or spin–orbit coupling, but for the values that name the coupling", "program": "dft", "known_error": "In our tests on 44 magnetic insulators of 3d metals, HSE06 missed the measured gap, mostly an edge of absorption, by 0.7 eV on average, and was usually too wide."}, "notes": ["Whether the gap is direct is judged in the zone of the magnetic cell, which is twice as large as the crystal's primitive cell and folds its bands.", "That is with the moments along c, and is only an estimate, since a magnet's band edges may be other states in the two methods.", "The remaining notes are on the crystal's structure and ground state.", "r²SCAN+U can choose the wrong magnetic order, or give one to a crystal that really has none."], "structure": {"cell": {"a": 4.567, "c": 9.283}, "sites": [["Mn", "2a", 0, 0, 0], ["Pt", "2a", 0, 0, 0.3345], ["Sn", "2a", 0, 0, 0.6676], ["O", "4c", 0.1839, 0.1839, 0.1597], ["O", "4c", 0.1915, 0.1915, 0.8413], ["O", "4c", 0.202, 0.202, 0.4993]], "relaxed_in": "r²SCAN+U (U = 1.7 eV on Mn)", "starting_structure": "a calculated one from the Alexandria database"}, "values": {"band_gap_eV": 1.91, "gap_type": "indirect", "least_direct_gap_eV": 2.07, "band_gap_with_spin_orbit_eV": 1.92, "sizes_of_the_largest_moments_within_atomic_spheres_μB": {"Mn": 2.65}}, "ground_state": {"method": "r²SCAN+U", "program": "dft", "energy_above_hull_meV_per_atom": 44, "band_gap_eV": 0.67, "band_gap_with_spin_orbit_eV": 0.68, "magnetic_order": "antiferromagnetic"}, "notes_on_the_results": {"notes": ["The gap with spin–orbit coupling is HSE06's, plus the 0.01 eV that the coupling adds to the gap in r²SCAN+U on this structure."]}, "run_times": {"this_property": ["HSE06 single point with band energies (36 atoms, 45 k-points, bands at 9 k-points, spin-polarised): 3.5 min on 32 vCPUs (AMD EPYC)."]}}